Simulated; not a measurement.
{"formula": "LiPd2Ge", "space_group": "Fm-3m", "property": "sound speeds, the Debye temperature, and rough estimates of the thermal conductivity", "method": {"name": "Christoffel's equation for sound, starting from the crystal as relaxed in vdW-DF2", "program": "VASP 6.6.1", "run_in": "vdW-DF2", "by_quantity": ["Debye temperature, longitudinal speed of sound, transverse speed of sound: vdW-DF2, from the elastic constants"], "in_general": "The elastic constants, from strained cells in the ground state's own method, give the speeds and the Debye temperature. Cahill's model gives the conductivity of a glass, and Slack's formula a rough one for the crystal, with no scattering calculated and the anharmonicity guessed from Poisson's ratio. In our test on 51 measured crystals, with r²SCAN's elastic constants, Slack's was typically off by a factor of 2.6, either way. The ground state's own program gives the stresses. Our own scripts fit the elastic constants to them, and apply the published formulas."}, "values": {"longitudinal_sound_speed_of_a_polycrystal_in_km/s": 3.67, "shear_sound_speed_of_a_polycrystal_in_km/s": 1.44, "Debye_mean_of_the_sound_speeds_in_km/s": 1.49, "highest_sound_speed_in_any_direction_in_km/s": 4.17, "lowest_sound_speed_in_any_direction_in_km/s": 0.65, "acoustic_impedance_of_a_polycrystal_in_MRayl": 28.5, "Debye_temperature_from_the_elastic_constants_in_K": 178, "least_lattice_thermal_conductivity_at_300_K_by_Cahill's_model_in_W/(m_K)": 0.55, "lattice_thermal_conductivity_at_300_K_by_Slack's_formula_in_W/(m_K)": null}, "structure": {"cell": {"a": 6.296}, "sites": [["Li", "4a", 0, 0, 0], ["Pd", "8c", 0.25, 0.25, 0.25], ["Ge", "4b", 0.5, 0.5, 0.5]], "relaxed_in": "vdW-DF2", "starting_structure": "a calculated one from the Materials Project"}, "notes_on_the_results": {"notes": ["Sound, from the elastic constants by VASP's vdW-DF2: in a polycrystal 3.67 km/s lengthwise and 1.44 in shear, from a bulk modulus of 83.1 GPa, a shear modulus of 16.1 GPa and a density of 7.78 g/cm³. Its acoustic impedance is 28.5 MRayl.", "The three waves' speeds in km/s are 3.35, 2.24 and 2.24 along a. Over all directions they range from 0.65 to 4.17.", "Debye temperature: 178 K, from a mean speed of 1.49 km/s, which is over the single crystal's directions and weights the slowest waves most.", "Cahill's model gives 0.55 W/(m K) at 300 K for the conductivity that its lattice would have as a glass, which is roughly the least that it could have.", "In vdW-DF2 it is a metal, whose electrons carry and scatter heat, so Slack's estimate is left out."]}, "run_times": {"this_calculation": ["The learned potential PET-OMat, finite-difference Hessian to precondition DFT's relaxation, 2 runs (4 atoms): 11 to 12 s each on 4 vCPUs (Intel Xeon).", "VASP, vdW-DF2 relaxation in a fixed cell for the elastic constants, 2 runs (4 atoms, 17×17×17 k-mesh, 3 steps): 8.3 to 13 min each on 16 vCPUs (AMD EPYC).", "Together these used 5.7 vCPU-hours."]}}